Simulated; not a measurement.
{"formula": "BaSi2", "space_group": "Pnma", "property": "surface energy and band edges", "of": {"face": "(0 0 1)", "termination": "Ba, with 2 Si at 0.55 Å beneath it as cut"}, "method": {"name": "r²SCAN on a slab, with HSE06 for the band edges that are marked so", "program": "dft", "known_error": "In our tests on ten faces, ionisation energies were on average 0.4 eV off in HSE06 and 0.8 in r²SCAN, and up to 1.1 and 1.7 too low (MgO), and seven faces' affinities 0.3 and 0.4 eV off on average, and up to 0.9 and 1.2; the surface energy is untested."}, "notes": ["The cut breaks 19.7 Ba–Si (3.45 to 3.71 Å) bonds per nm², for the two new faces together.", "The slab is bare and stoichiometric. A learned potential (PET-OMat) chose its cut and starting positions, from which r²SCAN relaxed it, with its middle held. A reconstruction may have been missed."], "values": {"surface_energy_J_per_m2": 0.48, "ionisation_energy_eV": 3.06, "electron_affinity_eV": 2.03, "ionisation_energy_hse06_eV": 3.22, "electron_affinity_hse06_eV": 1.94, "gap_at_face_eV": 1.03, "tensile_surface_stress_averaged_over_directions_N_per_m": 0.2, "outer_atoms_move_out_from_slab_middle_A": {"Ba": -0.19}}, "structure": {"cell": {"a": 9.019, "b": 6.762, "c": 11.605}, "sites": [["Ba", "4c", 0.0142, 0.25, 0.1923], ["Ba", "4c", 0.3418, 0.25, 0.9047], ["Si", "4c", 0.1981, 0.25, 0.4667], ["Si", "4c", 0.4142, 0.25, 0.5897], ["Si", "8d", 0.1948, 0.0733, 0.6445]], "relaxed_in": "r²SCAN", "starting_structure": "a calculated one from the Materials Project", "slab": {"atoms": 48, "thickness_A": 23.2, "surface_cell": {"a": 6.76, "b": 9.02, "gamma": 90.0}}}, "measured": ["The measured electron affinity is 3.2 eV (quoted by Du et al., Journal of Applied Physics, 2014).", "A measured value depends on the face, and on how clean and flat the surface was."], "ground_state": {"method": "r²SCAN", "program": "dft", "energy_above_hull_meV_per_atom": 0, "magnetic_order": "none"}, "notes_on_the_results": {"notes": ["The remaining notes are on the crystal's structure and ground state.", "At its size, the gap in r²SCAN is typically 20 to 40% too narrow, by our tests, and can be under half the real one."]}, "run_times": {"this_property": ["The learned potential PET-OMat, first guess at the structure, which DFT may not use (24 atoms): 15 s on 4 vCPUs (AMD EPYC).", "The learned potential PET-OMat, screening and relaxations of candidate slabs, 4 runs (at most 128 atoms): from 34 s (1 face) to 6.1 min (13 faces) on 16 vCPUs, summing to 9.3 min.", "r²SCAN relaxation in a fixed cell, 8 runs (cell with vacuum): from 17 s (24 atoms, 6 k-points, 5 steps) to 41 s (72 atoms, 6 k-points, 4 steps) on 16 vCPUs (AMD EPYC), summing to 3.7 min.", "r²SCAN single point, 5 runs (24 atoms): from 14 s (4 k-points, cell with vacuum) to 28 s (9 k-points, cell with vacuum) on 4 vCPUs (AMD EPYC), summing to 96 s.", "r²SCAN single point, 10 runs (cell with vacuum): from 12 s (48 atoms, 4 k-points) to 25 s (72 atoms, 6 k-points) on 16 vCPUs (AMD EPYC), summing to 3.0 min.", "r²SCAN single point with band energies, 4 runs (cell with vacuum): from 47 s (72 atoms, 6 k-points, bands at 14 k-points) to 55 s (72 atoms, 6 k-points, bands at 12 k-points) on 16 vCPUs (AMD EPYC), summing to 3.4 min.", "r²SCAN single point with band energies, 2 runs (24 atoms, bands at 1 k-point): 13 s (12 k-points) and 18 s (24 k-points) on 4 vCPUs (AMD EPYC).", "HSE06 single point with band energies (24 atoms, 18 k-points, bands at 2 k-points): 24 s on 32 vCPUs (AMD EPYC).", "HSE06 single point, 4 runs (4 k-points, cell with vacuum): from 30 s (24 atoms) to 75 s (48 atoms) on 16 vCPUs (AMD EPYC), summing to 4.0 min.", "Together these used 6.6 vCPU-hours.", "These runs were for 4 cuts of its faces together."]}}